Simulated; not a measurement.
{"subject": "A step of wet etching: the Ge–H bond of Ge(SiH₃)₃–H, attacked in water by water, with 3 further water molecules", "context": "The cluster is a free molecule that stands for one site of SiGe, with no lattice to hold it. The etchant is met in rinses and every aqueous bath. Clusters and etchants are crossed systematically, so this needn't be a workable etch, and one step's rate isn't a film's etch rate.", "cluster_smiles": "[SiH3][Ge:1]([SiH3])([SiH3])[H:2]", "etchant_smiles": "[OH2:3]", "numbered_atoms": "1 is the centre, 2 leaves it, and 3 or an atom like it attacks. Protons on N, O, S and halogens are free to move, so the names are of the starting forms.", "total_charge": 0, "method": {"search": "A learned potential (OrbMol-v2), with a correction for the solvent that we fitted to DFT, searched at random for the complexes, intermediates and saddles, with protons passing directly or by way of the other molecules. It kept only paths on which the named etchant breaks the named bond, though a water may bind the centre too, and which leave the cluster's other bonds whole. So an attack by another of the molecules, on another bond or on a capping group may be faster. Most of that search ran on a quicker network that we taught to copy the potential, which then refined the lowest. All structures are closed shells, so no path by way of radicals, or of the solid's own electrons and holes, was searched.", "structures_and_vibrations": "B3LYP-D4 in PySCF, in a C-PCM continuum of water with SMD's radii (but at least 2 Å for metals), then converged the lowest candidates, followed each saddle downhill to both its ends by relaxations in short steps, and gave the vibrations, by differences of its forces. Its basis is def2-SVP on H to F, and def2-TZVP on heavier atoms without the main groups' f functions, with diffuse functions on N, chalcogens and halogens. Every structure, vibration and energy here is from DFT or beyond. ", "energies": "Final energies are single points by PySCF, in the def2-TZVPD basis with density fitting, in SMD's continuum of water at 25 °C, with SMD18's radii for Br and I and at least 2 Å for each metal. Elements past Kr have def2's scalar-relativistic core potentials, and there is no other relativity, no spin–orbit coupling and no counterpoise correction. The second continuum is C-PCM, with 1.2 times the van der Waals radii (1.32 Å for H, and at least 2.4 Å for metals) and no surface tensions. The values in a vacuum are on the same structures. There most ions with two or more negative charges don't bind their last electrons, which only the basis holds in. CCSD(T) is a composite estimate of its basis limit in a vacuum, with ωB97M-V's solvation energy added: Hartree–Fock in quadruple zeta, MP2's correlation extrapolated from triple and quadruple zeta (both by PySCF), and Psi4's DLPNO-CCSD(T) less its local MP2 in triple zeta, with its normal cut-offs, but for a tight one on pairs and looser ones on triples. The bases are jun-cc-pV(n+d)Z for H, B to F and Al to Cl, cc-pwCVnZ for the d block, and aug-cc-pwCVnZ less its highest diffuse shell for the heavier p block, with core potentials from Cu on. The d block's outer cores and the heavier p block's d shells are correlated, and other cores are frozen. On 14 small reactions of ours, the local approximation was 0.014 eV (0.6% of their mean size) from canonical CCSD(T) on average, and at most 0.04 eV (3%), and bound every complex a little too weakly.", "charges_and_bond_orders": "Charges, Wiberg's bond orders (both in intrinsic atomic orbitals) and frontier levels are ωB97M-V's in SMD. Atoms are numbered by their lines in that point's own structure, and angles are in degrees.", "free_energies": "A free energy adds to each method's energy the zero-point and thermal terms of a rigid rotor and harmonic oscillator, with Grimme's free-rotor entropy for soft modes, at 1 mol/L. Each state is the lowest arrangement that was found for it, with no symmetry number or entropy of conformers, so values are for one bond. Changes of conformer and of hydrogen bonds, the moves of protons away from an intermediate's centre or within the reactants' and products' complexes, and a metal's uptake of water are all taken to be fast.", "barriers_and_rates": "The barrier is the largest rise in free energy along the path, from the separate reactants, their complex, or any intermediate that is reached before that rise's top. B3LYP-D4, with estimated thermal terms, judges which minima off the path are so reached. But where such a minimum seemed deep enough to raise the barrier, and its way in lay within about 30 kJ/mol of that top, ωB97M-V at 25 °C settles it for all methods. Every method's barrier is along the path that is lowest by ωB97M-V, which needn't be its own lowest. Rates are Eyring's, with no tunnelling or recrossing. The continuum is that of pure water at 25 °C at every temperature, which is a rough stand-in for a hot or concentrated bath, and its own entropy is counted in the energy. Bringing molecules together costs a gas's entropy here, so a barrier from the separate reactants probably grows too fast with temperature, by roughly 15 kJ/mol in 100 K, and these rates give no reliable activation energy."}, "known_errors": "These calculations missed their check against measurements, in every method. On 31 measured rates of molecules in water, ωB97M-V's barriers are 13 kJ/mol (17%) off on average, which is over a hundredfold in rate. It orders 49 of 53 clearly different pairs of molecules' rates rightly, but its differences are about as far off as the measured ones are large. Against 19 etch rates of Si, Ge and their compounds, each taken as one site's barrier, it's 27 kJ/mol (30%) off, and orders only 16 of 21 clear pairs rightly, so it doesn't predict selectivities. Its 22 activation energies are 30 kJ/mol (51%) too low on average. No molecule tested an oxidation, fluoride's attack on Si, or any bond of Si or Ge but Si–O, and nothing tested HfO₂, ZrO₂, a low-k film or any III–V compound but AlN. For bonds of Ge, ωB97M-V rightly makes SiGe slower than Si in TMAH, but with a barrier 40 kJ/mol (46%) too high. That of Ge in H₂O₂ is 57 (83%) too high, which wrongly makes it slower than Si there, though it really etches far faster. In our own tests, three new searches in place of the one, with an earlier and less thorough way of following them up, moved 102 barriers by 4 kJ/mol (6%) on average, 13 of them by over 10, and by at most 26. Converging and vibrating the structures again in a triple-zeta basis on every atom moved 21 smaller cases' barriers by 1.2 kJ/mol (1.4%) on average, and by at most 4. The forces leave out the grid's response. Adding it, on a finer grid, moved 34 structures' free energies by 0.3 kJ/mol on average (0.4% of a typical barrier), and by at most 3.", "separate_reactants": {"about": "The zero of every level is the cluster alone at 1 mol/L, and the etchant together with its waters at 13.8 mol/L, which is pure water's 55.3 shared among such clusters, each in the continuum.", "cluster": {"centre": "Ge2", "centre's_charge": -0.13, "centre's_neighbours": [{"atoms": "Ge2–H8", "group": "H, which leaves", "length_ang": 1.547, "bond_order": 0.97, "charge": -0.05}, {"atoms": "Ge2–Si1", "group": "SiH₃", "length_ang": 2.391, "bond_order": 0.99, "charge": 0.45, "angle_from_the_leaving_atom": 108}, {"atoms": "Ge2–Si3", "group": "SiH₃", "length_ang": 2.391, "bond_order": 0.99, "charge": 0.45, "angle_from_the_leaving_atom": 109}, {"atoms": "Ge2–Si4", "group": "SiH₃", "length_ang": 2.391, "bond_order": 0.99, "charge": 0.45, "angle_from_the_leaving_atom": 108}], "highest_filled_eV": -9.609, "lowest_empty_eV": 1.008}, "etchant_with_its_waters": {"molecules": "4 H₂O", "highest_filled_eV": -11.552}}, "mechanism": "direct: no adduct of the new group was found to lie on the path", "lowest_path_found": [{"point": "the reactants' complex", "molecules": "GeSi₃H₁₀ + 4 H₂O", "free_energy_at_25_C_kJ_per_mol": {"ωB97M-V": 19.8, "PBE0-D3(BJ)": 19.0, "r²SCAN-D4": 19.5, "LC-ωPBE-D3(BJ)": 18.1, "CCSD(T)": 22.5, "ωB97M-V in C-PCM": 26.7}, "energy_without_thermal_terms_by_ωB97M-V_kJ_per_mol": -20.1, "centre": "Ge2", "centre's_charge": -0.13, "centre's_neighbours": [{"atoms": "Ge2–H5", "group": "H, which leaves", "length_ang": 1.543, "bond_order": 0.96, "charge": -0.05}, {"atoms": "Ge2–Si1", "group": "SiH₃", "length_ang": 2.391, "bond_order": 0.99, "charge": 0.44, "angle_from_the_leaving_atom": 109}, {"atoms": "Ge2–Si3", "group": "SiH₃", "length_ang": 2.392, "bond_order": 0.99, "charge": 0.45, "angle_from_the_leaving_atom": 109}, {"atoms": "Ge2–Si4", "group": "SiH₃", "length_ang": 2.391, "bond_order": 0.99, "charge": 0.44, "angle_from_the_leaving_atom": 109}]}, {"point": "saddle 1", "what": "Between the two ends of its descents, Ge2–O8 forms, Ge2–H5 breaks and H26 moves from O9 to H5.", "unstable_mode_per_cm": "142i", "that_mode_mostly_changes": ["Ge2–H5", "H5–H26", "Ge2–O8"], "free_energy_at_25_C_kJ_per_mol": {"ωB97M-V": 196.5, "PBE0-D3(BJ)": 187.9, "r²SCAN-D4": 181.5, "LC-ωPBE-D3(BJ)": 199.3, "CCSD(T)": 216.3, "ωB97M-V in C-PCM": 219.5}, "energy_without_thermal_terms_by_ωB97M-V_kJ_per_mol": 163.3, "centre": "Ge2", "centre's_charge": 0.13, "centre's_neighbours": [{"atoms": "Ge2–H5", "group": "H, which leaves", "length_ang": 1.8, "bond_order": 0.52, "charge": -0.3}, {"atoms": "Ge2–Si1", "group": "SiH₃", "length_ang": 2.385, "bond_order": 0.97, "charge": 0.45, "angle_from_the_leaving_atom": 85}, {"atoms": "Ge2–Si3", "group": "SiH₃", "length_ang": 2.39, "bond_order": 0.97, "charge": 0.42, "angle_from_the_leaving_atom": 93}, {"atoms": "Ge2–Si4", "group": "SiH₃", "length_ang": 2.39, "bond_order": 0.97, "charge": 0.43, "angle_from_the_leaving_atom": 93}, {"atoms": "Ge2–O8", "group": "OH", "length_ang": 2.109, "bond_order": 0.35, "charge": -1.03, "hydrogen_bonds_accepted": 0, "angle_from_the_leaving_atom": 177}], "other_changing_bonds": [{"atoms": "H5–H26", "length_ang": 1.256, "bond_order": 0.19}, {"atoms": "O9–H26", "length_ang": 1.059, "bond_order": 0.61}], "other_imaginary_modes_counted_as_real_per_cm": ["62i"]}, {"point": "the products' complex", "molecules": "GeSi₃H₁₀O + H₂ + 3 H₂O", "free_energy_at_25_C_kJ_per_mol": {"ωB97M-V": 34.7, "PBE0-D3(BJ)": 37.8, "r²SCAN-D4": 30.5, "LC-ωPBE-D3(BJ)": 37.2, "CCSD(T)": 39.2, "ωB97M-V in C-PCM": 38.5}, "energy_without_thermal_terms_by_ωB97M-V_kJ_per_mol": 10.9, "centre": "Ge2", "centre's_charge": 0.31, "centre's_neighbours": [{"atoms": "Ge2–H5", "group": "H₂, which leaves", "length_ang": 4.833, "bond_order": 0, "charge": 0.01}, {"atoms": "Ge2–Si1", "group": "SiH₃", "length_ang": 2.406, "bond_order": 0.96, "charge": 0.41}, {"atoms": "Ge2–Si3", "group": "SiH₃", "length_ang": 2.397, "bond_order": 0.97, "charge": 0.44}, {"atoms": "Ge2–Si4", "group": "SiH₃", "length_ang": 2.402, "bond_order": 0.96, "charge": 0.43}, {"atoms": "Ge2–O8", "group": "OH", "length_ang": 1.85, "bond_order": 0.73, "charge": -0.85, "hydrogen_bonds_accepted": 1}]}], "barrier": {"at_25_C_kJ_per_mol": {"ωB97M-V": 196.5, "PBE0-D3(BJ)": 187.9, "r²SCAN-D4": 181.5, "LC-ωPBE-D3(BJ)": 199.3, "CCSD(T)": 216.3, "ωB97M-V in C-PCM": 219.5}, "range_over_the_methods_kJ_per_mol": 38.0, "that_range_as_percent_of_ωB97M-V's_barrier": 19, "by_ωB97M-V_it_runs": "from the separate reactants to saddle 1", "its_parts_by_ωB97M-V_kJ_per_mol": {"energy_in_a_vacuum": 255.2, "the_continuum": -91.8, "zero_point_energy": -8.6, "thermal_enthalpy": 1.7, "minus_T_times_entropy": 40.1}, "the_same_rise_by_the_structures'_B3LYP-D4_kJ_per_mol": 199.3}, "rates": [{"celsius": 25, "barrier_by_ωB97M-V_kJ_per_mol": 196.5, "log10_of_the_rate_per_second_in_pure_water": {"ωB97M-V": -21.6, "PBE0-D3(BJ)": -20.1, "r²SCAN-D4": -19.0, "LC-ωPBE-D3(BJ)": -22.1, "CCSD(T)": -25.1, "ωB97M-V in C-PCM": -25.7}}, {"celsius": 80, "barrier_by_ωB97M-V_kJ_per_mol": 204.6, "log10_of_the_rate_per_second_in_pure_water": {"ωB97M-V": -17.4, "PBE0-D3(BJ)": -16.1, "r²SCAN-D4": -15.2, "LC-ωPBE-D3(BJ)": -17.8, "CCSD(T)": -20.3, "ωB97M-V in C-PCM": -20.8}}, {"celsius": 160, "barrier_by_ωB97M-V_kJ_per_mol": 216.4, "log10_of_the_rate_per_second_in_pure_water": {"ωB97M-V": -13.1, "PBE0-D3(BJ)": -12.1, "r²SCAN-D4": -11.3, "LC-ωPBE-D3(BJ)": -13.5, "CCSD(T)": -15.5, "ωB97M-V in C-PCM": -15.9}}], "net_reaction": {"about": "That bond's reaction with the neutral reagent, between separate molecules in the continuum with no explicit water, each at 1 mol/L but for water, which is pure. Against eight measured equilibria, ωB97M-V's net reactions are 28 kJ/mol (109%) too favourable for the four in which HF replaces a borate's OH, and 6 (47%) off on average for the rest.", "smiles": "O + [SiH3][GeH]([SiH3])[SiH3] >> [H][H] + [OH][Ge]([SiH3])([SiH3])[SiH3]", "free_energy_at_25_C_kJ_per_mol": {"ωB97M-V": 17.2, "PBE0-D3(BJ)": 22.4, "r²SCAN-D4": 12.1, "LC-ωPBE-D3(BJ)": 21.8, "CCSD(T)": 21.6, "ωB97M-V in C-PCM": 13.3}, "energy_without_thermal_terms_by_ωB97M-V_kJ_per_mol": 30.3}, "other_saddles_or_held_points": {"about": "These are the structures' own B3LYP-D4 energies, with no thermal terms, above the reactants' complex. None is on the paths above.", "list": [{"between": ["the reactants' complex", "an intermediate with the bond broken and a new group on the centre"], "is_a_saddle": false, "energy_kJ_per_mol": 207.4, "changing_bonds_ang": ["Ge–H 3.51"]}]}, "starts_in_the_search": 8578, "series": ["Ge–H, with H or SiH₃ on the centre, in which what changes is the number of SiH₃ groups on the centre", "Ge–H, with OH or SiH₃ on the centre, in which what changes is the number of SiH₃ groups on the centre", "Ge–H, with F or SiH₃ on the centre, in which what changes is the number of SiH₃ groups on the centre", "Ge–H, with SiH₃ or GeH₃ on the centre, in which what changes is the number of GeH₃ groups on the centre", "M–H with three M′H₃ groups, in which what changes is the elements M and M′", "Ge(SiH₃)₃–H with each etchant"], "structures_ang": {"the separate cluster": ["Si 1.517 1.681 0.146", "Ge -0.335 0.299 -0.470", "Si 0.434 -1.801 -1.315", "Si -1.781 -0.033 1.405", "H 1.044 3.000 0.644", "H 2.298 1.022 1.225", "H 2.415 1.908 -1.017", "H -1.134 1.016 -1.584", "H 1.203 -2.516 -0.263", "H -0.711 -2.656 -1.726", "H 1.320 -1.600 -2.492", "H -2.950 -0.870 1.029", "H -2.279 1.270 1.921", "H -1.041 -0.719 2.496"], "the reactants' complex": ["Si 2.446 -0.913 0.492", "Ge 0.802 0.802 0.756", "Si 1.213 2.017 2.775", "Si 0.852 2.298 -1.108", "H -0.600 0.162 0.843", "O -0.434 -1.399 -2.360", "O -0.797 -2.830 -0.048", "O -2.597 0.183 -1.740", "O -3.082 -1.392 0.469", "H 2.323 -1.572 -0.835", "H 2.312 -1.945 1.553", "H 3.802 -0.311 0.591", "H 0.207 3.097 2.957", "H 1.156 1.117 3.957", "H 2.563 2.637 2.721", "H 0.808 1.545 -2.390", "H 2.102 3.101 -1.078", "H -0.308 3.227 -1.067", "H 0.392 -0.893 -2.396", "H -1.145 -0.731 -2.198", "H -0.583 -2.374 -0.901", "H -0.947 -3.757 -0.287", "H -2.438 1.100 -1.473", "H -2.822 -0.295 -0.903", "H -2.277 -1.958 0.368", "H -2.949 -0.915 1.302"], "saddle 1": ["Si 3.288 0.651 -0.992", "Ge 1.405 -0.293 0.125", "Si 0.672 -2.485 -0.481", "Si 0.315 0.957 1.846", "H 0.440 0.480 -1.184", "O -2.678 2.814 -0.751", "O -2.824 -1.228 0.331", "O 2.633 -1.154 1.607", "O -1.864 0.445 -1.400", "H 4.600 0.359 -0.351", "H 3.137 2.131 -1.065", "H 3.343 0.143 -2.391", "H -0.355 -2.500 -1.559", "H 1.831 -3.293 -0.951", "H 0.098 -3.182 0.703", "H -0.764 1.860 1.358", "H -0.296 0.026 2.838", "H 1.307 1.793 2.576", "H -2.344 3.023 0.138", "H -2.215 -0.221 -0.712", "H -2.364 -1.239 1.186", "H -2.799 -2.148 0.021", "H 2.091 -1.650 2.239", "H -3.644 2.879 -0.677", "H -2.203 1.371 -1.138", "H -0.809 0.461 -1.312"], "the products' complex": ["Si 0.710 1.272 -1.383", "Ge 0.119 -0.996 -0.843", "Si -1.417 -1.942 -2.422", "Si 2.024 -2.394 -0.409", "H 3.494 0.804 2.111", "O -2.878 0.879 0.452", "O 0.357 0.620 2.581", "O -0.885 -0.958 0.711", "O -1.247 2.685 1.730", "H 1.514 1.876 -0.291", "H 1.514 1.278 -2.633", "H -0.516 2.084 -1.593", "H -1.862 -3.283 -1.962", "H -0.748 -2.077 -3.742", "H -2.603 -1.059 -2.564", "H 2.894 -2.442 -1.612", "H 2.803 -1.852 0.734", "H 1.577 -3.772 -0.078", "H -1.748 3.119 2.437", "H -2.206 0.150 0.508", "H -0.151 1.431 2.330", "H 1.273 0.802 2.318", "H -0.395 -0.471 1.421", "H 3.249 1.067 1.439", "H -1.905 2.118 1.256", "H -2.967 1.062 -0.495"]}, "run_times": ["search by a learned potential (OrbMol-v2) plus a model of solvation (26 atoms): 875 s on 32 vCPUs (AMD EPYC).", "convergence of saddles, with the descents to their ends, by B3LYP-D4 in C-PCM water, in PySCF, 5 runs (26 atoms): 379 to 1,592 s each on 8 vCPUs (AMD EPYC).", "relaxation of the lowest candidates by B3LYP-D4 in C-PCM water, in PySCF, 2 runs (26 atoms): 374 to 445 s each on 8 vCPUs (AMD EPYC).", "vibrations by B3LYP-D4 in C-PCM water, in PySCF, 5 runs (14 to 26 atoms): 105 to 894 s each on 16 vCPUs (AMD EPYC).", "search by a learned potential (OrbMol-v2) plus a model of solvation, 3 runs (12 to 15 atoms): 23 to 287 s each on 16 vCPUs (AMD EPYC).", "relaxation of the lowest candidates by B3LYP-D4 in C-PCM water, in PySCF, 5 runs (2 to 15 atoms): 12 to 133 s each on 4 vCPUs (AMD EPYC).", "vibrations by B3LYP-D4 in C-PCM water, in PySCF, 3 runs (2 to 12 atoms): 4 to 235 s each on 4 vCPUs (AMD EPYC, Intel Xeon).", "search by a learned potential (OrbMol-v2) plus a model of solvation, 2 runs (2 to 3 atoms): 10 to 13 s each on 4 vCPUs (AMD EPYC).", "def2-TZVPD single points in PySCF, in four functionals in SMD water, and in ωB97M-V also in C-PCM and a vacuum, 8 runs (2 to 26 atoms): 5 to 607 s each on 4 vCPUs (AMD EPYC, Intel Xeon)."]}